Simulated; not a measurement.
{"material": "amorphous In₆₁Ga₃₂Zn₇ oxide", "nominal_atomic_percent": {"Ga": 12.98, "In": 24.75, "O": 59.43, "Zn": 2.84}, "how_its_cells_were_made": "The learned potential PET-MAD-S 1.6 cooled 6 melts of about 101 atoms (starting temperature 3300 to 3600 K) at 76 to 240 K/ps, with its pressure corrected to DFT's, to 45% of their starting temperature, and then to 300 K in a few ps. VASP, in r²SCAN+rVV10 without spin, then relaxed each glass's atoms and volume at 0 K. Springs kept the hot anions from pairing. So fast a quench leaves more disorder than a real glass has, and the composition may really crystallise or unmix.", "cell": "Number 6 of 6. One cell's values scatter about the glass's.", "atoms_in_the_cell": {"Ga": 13, "In": 25, "O": 59, "Zn": 2}, "structure": {"method": "A learned potential's quench, last relaxed in r²SCAN+rVV10 by our DFT code.", "cubic_cell_side_angstrom": 10.886, "positions_angstrom": {"Ga": [[2.31, 0.8, 3.26], [5.54, 6.11, 7.66], [8.45, 10.84, 9.56], [8.47, 4.11, 7.43], [9.97, 2.66, 2.99], [9.51, 8.08, 8.21], [5.54, 10.35, 4.2], [1.71, 6.73, 0.32], [4.42, 8.19, 10.01], [0.28, 9.44, 6.26], [2.91, 0.76, 6.12], [3.31, 8.62, 2.34], [10.22, 5.46, 9.89]], "In": [[8.33, 0.18, 2.41], [6.49, 3.13, 1.83], [2.45, 3.04, 1.08], [5.81, 1.53, 7.24], [0.21, 0.7, 0.7], [7.14, 6.74, 10.46], [3.99, 2.9, 4.2], [1.95, 6.47, 7.83], [4.12, 6.41, 4.73], [6.68, 9.34, 6.88], [5.7, 10.59, 0.82], [8.66, 1.07, 5.91], [5.51, 4.04, 9.75], [8.94, 2.95, 10.58], [0.57, 3.31, 5.65], [3.08, 3.47, 7.62], [4.54, 5.72, 1.29], [1.31, 5.57, 3.29], [7.16, 4.61, 4.79], [3.66, 8.87, 6.94], [6.64, 7.96, 2.52], [9.19, 7.15, 5.13], [0.37, 8.64, 2.9], [3.25, 0.7, 9.26], [8.82, 5.65, 2.2]], "O": [[6.66, 0.3, 5.64], [3.95, 5.22, 8.17], [2.89, 4.71, 4.33], [7.3, 2.91, 6.54], [9.88, 4.67, 0.63], [8.32, 8.13, 6.82], [10.1, 10.04, 1.69], [4.55, 2.39, 8.85], [10.06, 10.73, 6.98], [10.31, 8.93, 4.73], [3.54, 1.94, 2.43], [2.0, 9.99, 6.2], [9.36, 1.87, 1.4], [1.98, 10.06, 2.45], [3.92, 0.42, 4.5], [4.23, 0.0, 7.44], [5.7, 5.73, 5.88], [1.39, 4.52, 7.09], [9.9, 2.57, 6.78], [0.91, 1.91, 2.28], [7.26, 0.14, 8.17], [8.31, 3.75, 3.06], [2.94, 8.14, 8.83], [4.22, 10.18, 10.35], [0.36, 7.68, 0.96], [0.04, 3.98, 3.82], [5.97, 8.41, 0.28], [1.95, 1.57, 7.73], [3.28, 7.65, 0.68], [5.59, 7.95, 8.15], [2.87, 7.15, 6.14], [8.85, 5.21, 6.0], [0.18, 7.8, 7.27], [9.89, 1.2, 9.72], [7.63, 6.55, 3.83], [4.18, 2.47, 6.19], [6.92, 2.74, 10.63], [7.71, 10.65, 0.32], [5.09, 6.21, 10.19], [4.85, 9.6, 2.52], [1.09, 5.91, 9.67], [9.36, 1.21, 3.99], [5.61, 3.97, 3.55], [5.2, 8.85, 5.41], [9.55, 9.37, 9.49], [9.56, 4.05, 8.91], [2.18, 5.17, 1.37], [7.27, 9.64, 3.53], [4.8, 6.97, 2.87], [2.2, 7.53, 3.36], [6.91, 5.06, 8.47], [4.44, 3.74, 0.67], [9.02, 6.78, 9.45], [6.35, 1.1, 2.33], [1.86, 1.56, 10.58], [8.31, 7.5, 1.25], [10.38, 6.6, 3.39], [6.8, 5.27, 1.15], [1.82, 1.76, 4.9]], "Zn": [[0.01, 1.33, 8.01], [9.62, 8.6, 0.37]]}}, "density": {"method": "The volume that VASP's r²SCAN+rVV10 gave after the learned potential's quench.", "known_error": "It was 4% from the measured density (root mean square) in 45 oxide glasses and dense films.", "g_per_cm3": 6.24}, "thermal_conductivity": {"method": "Calculated by the harmonic theory of Allen and Feldman, in r²SCAN+rVV10 without spin, by our plane-wave PAW DFT code. That relaxed the cell's atoms again at its volume, to 0.003 eV/Å, and found its force constants by perturbation theory, at 500 eV and Γ. They were interpolated to 4×4×4 wavevectors, with the long-ranged forces of the Born charges. A mode's diffusivity sums its couplings to the others by the heat flux, and we gave that sum's delta function a Gaussian's standard deviation of 1 meV, which is four spacings of the lower half of the modes. The modes have Bose–Einstein statistics, and the structure is frozen at every temperature. Anharmonicity, the long free paths of sound waves, any electrons' heat and a film's interfaces are left out.", "known_error": "It usually reads low, and it failed its check on films. For about 55 bulk oxide glasses at room temperature, it gave a median 0.8 of the measured value, and 0.65 to 1.1 for eight in ten. About a quarter of those were measured as diffusivities, which we multiplied by our own heat capacities. For 19 oxide and nitride films the median was 0.8 too, but that range was 0.5 to 1.6, and it predicted the changes between one laboratory's films no better than assuming none. In–Zn and In–Ga–Zn oxides read 0.45 to 0.75, and no oxide of Hf or Zr could be checked. Other temperatures are nearly unchecked, and the cold values can be much lower still, as Si₃N₄'s was at 100 K.", "at_300_k_w_per_m_k": 0.748, "along_x_y_and_z_at_300_k_w_per_m_k": [0.749, 0.753, 0.744], "by_temperature_w_per_m_k": {"100 K": 0.426, "150 K": 0.557, "200 K": 0.646, "250 K": 0.707, "300 K": 0.748, "400 K": 0.799, "500 K": 0.827, "600 K": 0.843}}, "dielectric_response": {"method": "Perturbation theory in r²SCAN+rVV10 by our DFT code, on a shifted 2×2×2 mesh, with the ions' part from the harmonic modes at Γ. One soft mode can dominate that part in a cell.", "known_error": "These weren't themselves checked against measurements. In 356 oxide cells both constants were a median 2% above those of a method in VASP, whose static constant erred by about 25% against measured oxides. That one was 1.6 to 1.8 times too high for five of nine films with much La or Zr, and only 0.4 to 0.6 of the four highest measured constants, those of Nb₂O₅, SrTa₂O₆, LaLuO₃ and a bismuth borate.", "electronic_dielectric_constant": 4.15, "static_dielectric_constant": 15.6, "mean_born_charges_e": {"Ga": 3.0, "In": 3.19, "O": -2.09, "Zn": 2.19}}, "notes_on_the_results": {"remarks": ["2 of the 6 melts showed Bragg peaks at first, and ended amorphous only when cooled again, faster."]}, "run_times": ["r²SCAN+rVV10 relaxation, perturbation theory with a field and Allen–Feldman sums in our DFT code (99 atoms): 689 s on 16 vCPUs (AMD EPYC)."]}